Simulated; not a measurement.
{"formula": "Y3CuGeS7", "space_group": "P6_3", "property": "point defect", "of": {"defect": "Ge vacancy"}, "method": {"name": "HSE06 supercell at one k-point, with the atoms held where r²SCAN left them after a search in PBEsol, and corrected for its size", "program": "VASP 6.6.1, with our DFT code for the band gap and the permittivities, and pydefect 0.10.1 for the correction"}, "notes": ["Charges from +2 to −4 were calculated, in a supercell of 48 atoms whose images lie 9.8 Å apart. There, at one mean-value k-point, away from Γ, VASP relaxed 46 defect structures with PBEsol, and then, with r²SCAN, the best at each charge that the defect held. A relaxation stops, often at its first step in the second functional, once it is predicted to gain under 4 meV more in the first or 8 meV in the second, and that gain is counted. One that runs out of steps may have up to 50 meV left. The size correction (after Kumagai and Oba) uses a static permittivity of 14.6 to 16.4 by axis.", "At a charge of −2 or above, the vacancy's holes can bond the anions around it in many ways. So further starting structures brought those anions together, or moved one towards the empty site. The most promising new structures, if any, were also relaxed in r²SCAN, and count where it finds them clearly lower. A still lower one isn't ruled out.", "The remaining notes are on the crystal's structure and ground state.", "r²SCAN puts Cu's and Ag's filled d levels too high, so such a compound's gap is typically 0.6 to 1.1 eV too narrow, and can close."], "caution": "Some of these results are doubtful; see the notes after them.", "structure": {"cell": {"a": 9.844, "c": 5.855}, "sites": [["Y", "6c", 0.1359, 0.3582, 0], ["Cu", "2a", 0, 0, 0.0673], ["Ge", "2b", "1/3", "2/3", 0.4185], ["S", "2b", "1/3", "2/3", 0.7929], ["S", "6c", 0.0987, 0.577, 0.2593], ["S", "6c", 0.1013, 0.2581, 0.5462]], "relaxed_in": "r²SCAN", "starting_structure": "a calculated one from the Materials Project"}, "values": {"host_band_gap_eV": 2.86, "stable_charges": [2, 0, -2, -4], "further_charges_may_be_stable": true, "transition_levels": [{"charges": "+2/0", "above_valence_band_eV": 1.05, "below_conduction_band_eV": 1.81}, {"charges": "0/-2", "above_valence_band_eV": 1.32, "below_conduction_band_eV": 1.54}, {"charges": "-2/-4", "above_valence_band_eV": 1.76, "below_conduction_band_eV": 1.1}]}, "ground_state": {"method": "r²SCAN", "program": "our DFT code", "energy_above_hull_meV_per_atom": 0, "magnetic_order": "none"}, "notes_on_the_results": {"notes": ["VASP then ran HSE06 on eight of the defect's structures and on the perfect cell, with the atoms held. Those are the states that were stable in r²SCAN or might become so, and the hybrid hasn't tested any other charge. The valence-band top is the perfect cell's highest level, moved by r²SCAN's step from its k-point to the true top, and the gap of 2.9 eV is HSE06's by our DFT code.", "A hybrid can put a charge's structures and spins in another order than r²SCAN does, and tends to favour bonds between anions. So any other one that r²SCAN had relaxed was to be repeated too, if by r²SCAN's differences of energy it would come within 0.2 eV of being stable in HSE06, or within 0.8 eV where it has more such bonds than r²SCAN's choice. That added three runs, at a charge of +1 and 0. For the charge of 0, another structure lies 0.11 eV below the first one that HSE06 ran, and takes its place. r²SCAN had put it about as low as its own choice.", "As the Fermi level rises through the gap, the defect's charge goes from +2 to 0, then −2, then −4. (+2/0) lies 1.05 eV above the valence-band top and 1.81 eV below the conduction-band bottom. It takes more than one electron at once, but there the charge +1 lies 0.05 eV higher, so near that a negative U isn't shown. (0/−2) lies 1.32 eV above the valence-band top and 1.54 eV below the conduction-band bottom. It takes more than one electron at once (negative U), and there the charge −1 lies 0.33 eV higher. (−2/−4) lies 1.76 eV above the valence-band top and 1.10 eV below the conduction-band bottom. It takes more than one electron at once (negative U), and there the charge −3 lies 0.35 eV higher.", "Counting from the valence-band top, the study from r²SCAN's energies, in the same gap, has (+2/+1) at 1.03 eV; (+1/0) at 1.15 eV; (0/−2) unsettled at 1.23 eV; (−2/−4) at 1.67 eV.", "At a charge of −4, its 4 nearest S (at first 2.19 to 2.22 Å away) move about 0.1 Å outwards. At a charge of −2, its 4 nearest S (at first 2.19 to 2.22 Å away) move by up to 0.3 Å outwards and 0.6 Å inwards, and two S have formed a bond of 2.09 Å. At a charge of 0, one S atom nearby moves 1.8 Å, into the empty site, and then has 2 S at 2.08 Å. At a charge of +2, one S atom nearby moves 2.1 Å, into the empty site, and then has 3 S at 2.06 to 2.09 Å.", "At a charge of +2 it has in effect become S on Ge's site beside a vacancy of S. No barrier to that change was calculated, so a plain vacancy may persist, with other levels. Only the nearest neighbours are listed, so longer bonds may be left out.", "HSE06 often makes so wide a gap too narrow, by a few tenths of an eV or, in the widest, by over 2 eV, so levels may lie further from one edge or both than is given, and one just inside the true gap may be missed."], "on_the_method": {"known_error": "This sort of defect wasn't checked systematically, but donors' levels deeper than 0.1 eV were 0.3 eV from measured ones on average, and anion vacancies' 0.5 eV."}}, "run_times": {"this_property": ["Our DFT code, r²SCAN single point (24 atoms, 36 k-points): 18 s on 4 vCPUs (AMD EPYC).", "Our DFT code, HSE06 single point with band energies (24 atoms, 36 k-points, bands at 3 k-points): 3.8 min on 16 vCPUs (AMD EPYC).", "Our DFT code, r²SCAN single point with band energies (24 atoms, 45 k-points, bands at 4 k-points): 28 s on 4 vCPUs (AMD EPYC).", "Our DFT code, r²SCAN DFPT Γ-point phonons, permittivity and Born charges with their ground state (24 atoms, 45 k-points, further k-points of its own for the field's response): 2.0 min on 16 vCPUs (AMD EPYC).", "pydefect, finite-size charge corrections, 57 runs: 2 to 6 s each on 4 vCPUs (AMD EPYC), summing to 2.4 min.", "Its runs, timed or not, include those on the perfect crystal, and the semilocal search for the defect's structures."]}}